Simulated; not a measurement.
{"formula": "CsKAgI3", "space_group": "P2_1/m", "property": "orbital make-up of the electronic states", "method": {"name": "r²SCAN+rVV10, with Löwdin's projections of the states", "program": "our DFT code", "known_error": "In our tests on 61 crystals, our DFT code and VASP agreed within 0.05 eV on a centre and 1 point on a share nine times in ten, but another choice of orbitals often changes a share by 10 to 60% of itself, and typically moves a centre by 0.1 eV, or by 0.3 for an early metal's d and 0.7 for a metal's p."}, "notes": ["Our DFT code projects the states on free atoms' orbitals, made orthogonal by Löwdin's method, and our own script averages over energy, so counts and shares are approximate.", "A shell's centre is the mean energy of the middle 80% of its filled states, over all its element's atoms, and its marks are the means around their 10% and 90% points. Its count includes its share of the bonds, so a formally empty shell has one too.", "Energies are from the valence-band top, and states are counted down to −12 eV, or −17 for Cs 5p, K 3p and I 5p. A shell may have gaps between its marks, so its centre is a mean and needn't be a level. Weight in a distant band can pull a mark far out, and the centre too.", "The shares of the highest filled and the lowest empty state are means over any states that are degenerate with them. Those within 0.3 eV can differ, since a flatter band nearby can outweigh that state.", "The empty d shell of Cs isn't projected on, so the other atoms' shares take in part of that weight.", "These states are calculated without spin–orbit coupling, which would split Cs 5p and I 5p.", "The remaining notes are on the crystal's structure and ground state.", "r²SCAN+rVV10 puts Cu's and Ag's filled d levels too high, so such a compound's gap is typically 1 to 2 eV too narrow, and can close.", "With spin–orbit coupling a gap in r²SCAN+rVV10 is usually too narrow, so it needn't be nearer the real one than the gap without."], "caution": "Some of these results are doubtful; see the notes after them.", "values": {"filled_shells": {"Cs 5p": {"electrons_per_atom": 6.0, "centre_eV": -7.33, "lower_mark_eV": -7.4, "upper_mark_eV": -7.2}, "K 3p": {"electrons_per_atom": 6.0, "centre_eV": -12.48, "lower_mark_eV": -12.6, "upper_mark_eV": -12.3}, "Ag 4d": {"electrons_per_atom": 9.9, "centre_eV": -2.76, "lower_mark_eV": -3.6, "upper_mark_eV": -1.0}, "I 5p": {"electrons_per_atom": 5.6, "centre_eV": -1.05, "lower_mark_eV": -3.1, "upper_mark_eV": -0.3}}, "shares_within_0.3_eV_of_the_valence_band_top_percent": {"I 5p": 87, "Ag 4d": 12, "the rest": 2}, "shares_within_0.3_eV_of_the_conduction_band_bottom_percent": {"I 5p": 24, "the rest": 76}, "shares_of_the_highest_filled_state_percent": {"I 5p": 88, "Ag 4d": 11, "the rest": 1}, "shares_of_the_lowest_empty_state_percent": {"I 5p": 19, "the rest": 81}}, "structure": {"cell": {"a": 10.59, "b": 4.786, "c": 10.705, "beta": 105.21}, "sites": [["Cs", "2e", 0.1989, 0.25, 0.2382], ["K", "2e", 0.6637, 0.25, 0.1346], ["Ag", "2e", 0.072, 0.25, 0.5882], ["I", "2e", 0.0954, 0.25, 0.8587], ["I", "2e", 0.543, 0.25, 0.8035], ["I", "2e", 0.795, 0.25, 0.4701]], "relaxed_in": "r²SCAN+rVV10", "starting_structure": "a calculated one from the Alexandria database"}, "ground_state": {"method": "r²SCAN+rVV10", "program": "our DFT code", "energy_above_hull_meV_per_atom": 27, "magnetic_order": "none"}, "notes_on_the_results": {"notes": ["The highest energy at which Cs 5p holds most of the states is −7.21 eV, and the next band begins 3.45 eV above that. The highest energy at which K 3p holds most of the states is −12.41 eV, and the next band begins 0.25 eV above that.", "The rest of the states lies in shells that aren't named, such as most elements' outer s, or in no orbital, as between the atoms. At the conduction-band bottom it is so large that the named shells are a poor description. Most metals' empty p shells aren't projected on, so their neighbours' counts and shares take in part of that weight."]}, "run_times": {"this_property": ["Our DFT code, r²SCAN+rVV10 single point with density of states (12 atoms, 54 k-points, 432-point k-mesh for the density of states): 95 s on 16 vCPUs (Intel Xeon)."]}}